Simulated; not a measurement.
{"step": "CH3C(O)CCHC(CCH)CH(C)CH2* → CH2CH(C)C(CCH)CHC* + CH3CO*", "face": "Ru(10-15)", "about": "Part of a network of reactions for the thermal atomic layer deposition of Ru on itself. The slab was cut from the crystal at rev-vdW-DF2's lattice (a = 2.711, c = 4.276 Å), and is 7.2 Å thick, with its lowest 50% of atoms held. It has narrow (0001) terraces, between steps of both close-packed sorts. In rev-vdW-DF2's tests of this slab with Cl, CO and an adatom, a finer k-mesh than the energies' moved an energy of adsorption by up to 0.01 eV (0.6%), a wider cell (where the site was the same) by 0.01 eV (0.6%), and more held layers by 0.13 eV (7.0%), where the percentages are of those energies' mean size.", "method": "Plane-wave PAW DFT in our DFT code. rev-vdW-DF2 made the structures and vibrations, from starts that learned potentials proposed, and r²SCAN+rVV10, optB88-vdW and RPBE are single points on those structures. optB88-vdW is close kin to rev-vdW-DF2, so their agreement shows little, and RPBE has no dispersion, so it binds large fragments too weakly. A star marks what is adsorbed. Each fragment is alone in its cell on a clean face, where a film that grows is crowded and rough. Energies are electronic, with no zero-point energy unless they say so. The slab is Ru100, with its lowest 50 atoms held, in a cell of 1.69 nm² by 25 Å, with a dipole correction. Its k-mesh is 2×2 shifted for structures and 2×2 shifted for energies, which are extrapolated from a Gaussian smearing of 0.2 eV. Each energy had a search for lower electronic states. rev-vdW-DF2's also tested for a magnet, and the other methods have spin only where it found one. Wavenumbers are with the slab held still, so by the reduced mass the stretch of a bond to one of its atoms is too low, by up to about half where that atom is much the lighter. Reactants and products are each at their lowest found, and apart, from runs that aren't among those timed here. Atoms count as bonded within 1.22 times the sum of their covalent radii plus 0.1 Å, and hollows of different stacking aren't told apart.", "search": "The learned potential PET-MAD began 18 scans and 40 guesses with the bonds half made, and refined the lowest, which it also tried at 24 other places. Another learned potential climbed from 32 copies of the lowest tops. DFT tried 1 of the lowest paths, and a lower one may exist. Moves between sites and conformers are taken to be faster than the step. One calculator jumped between all these structures, which is the likely cause of any warning on its trajectory's energy.", "known_errors": ["Against 15 barriers of small molecules on Ru, Rh, Ir and NiAl, derived from measurements (three are those of functionals that match molecular beams, one of them RPBE), the mean absolute error was 0.41 eV (46% of the mean size) in rev-vdW-DF2, 0.50 (55%) in r²SCAN+rVV10, 0.35 (39%) in optB88-vdW and 0.16 (18%) in RPBE. On average rev-vdW-DF2 put the 7 from the gas 0.56 eV (77%) too low, the 5 splittings on the surface 0.29 eV (31%) too low and the 3 recombinations 0.28 eV (22%) too high. In rev-vdW-DF2, 29 differences between them of over 0.2 eV (0.87 on average) were 58% off, and 86% had the right sign. So rev-vdW-DF2 missed our pass mark (0.2 eV and 25%, with differences under 50% off and 85% right in sign). RPBE met it. Trends between faces are barely tested. No measured case had a halogen, a precursor or a large ligand, or was on Mo or a silicide.", "A random 162 steps were searched again on PET-MAD alone, about three times as hard and from another seed. In rev-vdW-DF2 its top was over 0.1 eV lower (about 14% of a typical barrier) in 24, and that much higher in 11. Only 10 of the lower ones were converged saddles that lead to the products, and those were at most 0.5 eV lower.", "As a test of the program alone, VASP made r²SCAN+rVV10 single points on the same structures for 1099 steps of smaller fragments without spin. Its barriers differed from our DFT code's by a mean 0.004 eV (0.6% of their mean size), and by at most 0.03."], "outcome": "The top is a saddle that was converged on DFT's forces, with a negative curvature along its mode. DFT relaxations from its two sides gave the structures before and after it. Those could stop at 0.05 eV/Å, so either may be a shelf and no true minimum.", "top_above_the_reactants_eV": {"rev-vdW-DF2": 0.65, "r²SCAN+rVV10": 0.66, "optB88-vdW": 0.68, "RPBE": 0.63, "range": "0.05 eV, 8% of their mean size (0.03 eV without RPBE)"}, "reaction_energy_eV": {"rev-vdW-DF2": 0.12, "r²SCAN+rVV10": 0.02, "optB88-vdW": 0.16, "RPBE": 0.2, "range": "0.18 eV, 144% of their mean size (0.14 eV without RPBE)", "signs": "too near zero to tell"}, "rates": {"about": "By transition-state theory, at kT/h over the highest in free energy of the top and the two sides, with no tunnelling, diffusion or count of equivalent paths. Where two fragments meet, a constant is per site, and is to be multiplied by both coverages. The adsorbate's atoms vibrate harmonically on a rigid slab, with imaginary modes and those under 50 cm⁻¹ raised to that, which understates the entropy of what is loosely bound.", "°C": [200, 300, 400], "forward": {"rev-vdW-DF2_zero_point_change_to_the_top_eV": -0.05, "rev-vdW-DF2_prefactor_over_the_top_at_300_°C_per_s": "5.8e+12", "log10_rate_constant_per_s": {"rev-vdW-DF2": [6.3, 7.5, 8.3], "r²SCAN+rVV10": [6.3, 7.5, 8.3], "optB88-vdW": [6.1, 7.3, 8.2], "RPBE": [6.6, 7.7, 8.5], "range": [0.5, 0.4, 0.3], "range_without_RPBE": [0.2, 0.2, 0.1]}}, "backward": {"rev-vdW-DF2_zero_point_change_to_the_top_eV": 0.01, "rev-vdW-DF2_prefactor_over_the_top_at_300_°C_per_s": "4.5e+12", "log10_rate_constant_per_s": {"rev-vdW-DF2": [6.9, 7.9, 8.6], "r²SCAN+rVV10": [5.8, 7.0, 7.9], "optB88-vdW": [7.1, 8.1, 8.8], "RPBE": [8.0, 8.8, 9.4], "range": [2.2, 1.8, 1.5], "range_without_RPBE": [1.3, 1.1, 0.9]}}}, "in_rev-vdW-DF2": {"apart": {"CH3C(O)CCHC(CCH)CH(C)CH2*": "C to 3 Ru (×2); C to 2 Ru (×3); H to 1 Ru; C to 1 Ru (×3); O to 1 Ru", "CH3CO*": "C to 2 Ru; O to 2 Ru", "CH2CH(C)C(CCH)CHC*": "C to 3 Ru (×3); C to 1 Ru (×2); C to 2 Ru (×2); H to 1 Ru"}, "along_the_path": {"before": {"eV_against_the_top_on_the_structures_mesh": -0.63, "parting_C13–C14_Å": 1.42, "bonded": "C to 3 Ru (×2); C to 2 Ru (×3); H to 1 Ru; C to 1 Ru (×3); O to 1 Ru"}, "top": {"eV_against_the_top_on_the_structures_mesh": 0.0, "parting_C13–C14_Å": 1.86, "bonded": "C to 3 Ru (×3); C to 2 Ru (×2); H to 1 Ru; C to 1 Ru (×3); O to 1 Ru"}, "after": {"eV_against_the_top_on_the_structures_mesh": -0.51, "parting_C13–C14_Å": 2.89, "bonded": "C to 3 Ru (×3); C to 2 Ru (×2); H to 1 Ru; C to 1 Ru (×3); O to 1 Ru"}}, "at_the_top": {"bonds_to_the_slab_Å": {"C1–Ru(s)": [1.96, 1.98, 2.2], "C4–Ru(s)": [2.21, 2.28], "H6–Ru(s)": [1.98], "C7–Ru(s)": [2.47], "C8–Ru(s)": [2.14, 2.35, 2.49], "C9–Ru(s)": [2.01, 2.13], "C11–Ru(s)": [2.24], "C13–Ru(s)": [2.03, 2.05, 2.22], "C14–Ru(s)": [2.04], "O19–Ru(s)": [2.07]}, "own_bonds_Å": {"C1–C2": 1.5, "C2–C4": 1.53, "C4–H6": 1.16, "C2–C7": 1.52, "C7–C8": 1.41, "C8–C9": 1.43, "C7–C11": 1.47, "C11–C13": 1.42, "C13–C14": 1.86, "C14–C15": 1.5, "C14–O19": 1.29}, "bader_charge_e": -1.99, "bader_charges_e": {"C1": -0.47, "C2": 0.07, "C4": -0.28, "C7": -0.04, "C8": -0.27, "C9": -0.33, "C11": -0.1, "C13": -0.4, "C14": 0.61, "C15": 0.03, "O19": -1.05}, "work_function_eV": {"clean": 4.87, "with_it": 4.42}, "d_band_centre_of_the_bonded_atoms_when_clean_eV": -1.43, "largest_move_of_a_slab_atom_Å": 0.24, "wavenumbers_cm-1": "373i 120 143 168 171 185 260 269 285 288 327 343 348 380 405 431 461 492 514 530 549 583 589 618 665 682 723 732 797 923 939 960 983 1025 1067 1071 1084 1108 1139 1150 1182 1244 1273 1293 1329 1367 1376 1409 1416 2400 2901 2931 2948 2997 3006 3009 3033", "structure_Å": "C1 0.00 0.00 0.08; C2 0.24 0.65 1.41; H3 -0.05 -0.01 2.26; C4 1.64 1.24 1.53; H5 1.76 1.89 2.42; H6 2.37 0.38 1.76; C7 -0.76 1.77 1.18; C8 -0.28 3.00 0.69; C9 -1.09 4.17 0.63; H10 -1.78 4.44 1.44; C11 -2.19 1.51 1.39; H12 -2.74 2.08 2.15; C13 -2.63 0.25 0.90; C14 -3.65 -0.94 1.91; C15 -4.17 -0.36 3.19; H16 -5.00 -0.99 3.54; H17 -4.55 0.66 3.05; H18 -3.39 -0.37 3.96; O19 -3.06 -2.09 1.98; Ru(s) -0.39 1.70 -1.26; Ru(s) 0.96 -0.76 -1.45; Ru(s) -1.71 -0.67 -0.65; Ru(s) 1.71 2.77 -0.07; Ru(s) 3.00 0.44 -0.12; Ru(s) 0.42 5.22 -0.19; Ru(s) -1.71 4.07 -1.41; Ru(s) -3.05 1.76 -0.66; Ru(s) -4.36 -0.45 0.06; Ru(s) -2.95 -2.85 0.07"}}, "notes": ["Whatever has over nine atoms other than H is in a wider cell than the rest. Each energy is taken against its own cell's clean slab."], "run_times": ["a search for a fragment's poses with the learned potential PET-MAD (119 atoms): 1,696 s on 16 vCPUs (Intel Xeon).", "a search for a step's saddles with the learned potential PET-MAD (119 atoms): 2,747 s on 16 vCPUs (Intel Xeon).", "rev-vdW-DF2 search for a saddle and its ends in our DFT code, with the learned potential PET-MAD choosing the steps (119 atoms): 1,025 s on 16 vCPUs (AMD EPYC).", "rev-vdW-DF2 relaxation of a slab in our DFT code (100 atoms): 60 s on 16 vCPUs (AMD EPYC).", "rev-vdW-DF2 single point on a slab in our DFT code, with a search for lower electronic states, 3 runs (100 to 119 atoms): 44 to 919 s each on 16 vCPUs (AMD EPYC).", "r²SCAN+rVV10 single point on a slab in our DFT code, with a search for lower electronic states, 2 runs (100 to 119 atoms): 226 to 275 s each on 16 vCPUs (AMD EPYC).", "optB88-vdW single point on a slab in our DFT code, with a search for lower electronic states, 2 runs (100 to 119 atoms): 54 to 96 s each on 16 vCPUs (AMD EPYC).", "RPBE single point on a slab in our DFT code, with a search for lower electronic states, 2 runs (100 to 119 atoms): 59 to 68 s each on 16 vCPUs (Intel Xeon).", "searches for saddles and their ends with a learned potential, and not DFT (119 atoms): 29 s on one shared H100.", "rev-vdW-DF2 force constants of an adsorbate by finite differences in our DFT code, 4 runs (119 atoms): 899 to 1,538 s each on 16 vCPUs (AMD EPYC, Intel Xeon)."]}